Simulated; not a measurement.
{"formula": "Li2NiTiO4", "space_group": "P2/m", "property": "magnetic ordering temperature, exchange couplings and magnons", "method": {"name": "r²SCAN+U (U = 2.4 eV on Ni and 1.4 eV on Ti) fit to collinear orders' energies, with a classical Monte Carlo", "program": "The DFT code and UppASD 6.0.2", "known_error": "On oxides and fluorides with a U it was mostly too low, and came within a quarter of the measured ordering temperature for 7 of 9 in our first test but only 1 of 11 in a second, where it gave 0.1 to 2 times the measured one, and it was far too high for a ferromagnetic iodide."}, "notes": ["The couplings are from the energies of collinear orders, with the relaxed crystal held. 20 runs were made, in cells of up to 32 atoms. The k-meshes have 36 to 70 points.", "The magnons are from linear spin-wave theory without anisotropy.", "The Curie–Weiss temperature is much rougher than an ordering temperature, and can have the wrong sign where couplings compete.", "A coupling's neighbours are the number of such pairs that an atom of its first site has, on average.", "With the same couplings, quantum spins S would have mean-field and Curie–Weiss temperatures (S + 1)/S times as large as these classical ones.", "With a U the couplings and magnons may still be too strong. Classical spins order too low, which can hide that in the temperature.", "The remaining notes are on the crystal's structure and ground state.", "In our tests on oxides of divalent Mn or Ni, the gap in r²SCAN with a U was mostly too narrow, by up to 1.8 eV.", "r²SCAN+U can choose the wrong magnetic order, or give one to a crystal that really has none."], "caution": "Some of these results are doubtful; see the notes after them.", "structure": {"cell": {"a": 5.062, "b": 2.952, "c": 5.077, "beta": 108.88}, "sites": [["Li", "1a", 0, 0, 0], ["Li", "1e", 0.5, 0.5, 0], ["Ni", "1f", 0, 0.5, 0.5], ["Ti", "1g", 0.5, 0, 0.5], ["O", "2m", 0.2582, 0, 0.7282], ["O", "2n", 0.2739, 0.5, 0.2698]], "relaxed_in": "r²SCAN+U (U = 2.4 eV on Ni and 1.4 eV on Ti)", "starting_structure": "a calculated one from the Materials Project"}, "values": {"neel_temperature_K": 18, "mean_field_temperature_K": 37, "curie_weiss_temperature_K": 5.9, "model_keeps_the_order": true, "magnon_bandwidth_meV": 16, "fastest_magnon_speed_km_per_s": 3.0, "slowest_magnon_speed_km_per_s": 0.16, "mean_spins_with_what_they_induce_μB": {"Ni": 2.0}, "chief_couplings": [{"pair": "Ni–Ni", "distance_Å": 2.95, "neighbours": 2, "spins": "parallel", "J_meV": 2.98}, {"pair": "Ni–Ni", "distance_Å": 5.06, "neighbours": 2, "spins": "opposed", "J_meV": 0.1}, {"pair": "Ni–Ni", "distance_Å": 5.87, "neighbours": 4, "spins": "opposed", "J_meV": -0.99}, {"pair": "Ni–Ni", "distance_Å": 5.87, "neighbours": 4, "spins": "parallel", "J_meV": -0.05}, {"pair": "Ni–Ni", "distance_Å": 5.9, "neighbours": 2, "spins": "parallel", "J_meV": -0.13}, {"pair": "Ni–Ni", "distance_Å": 5.9, "neighbours": 2, "spins": "opposed", "J_meV": -0.11}]}, "ground_state": {"method": "r²SCAN+U", "program": "dft", "energy_above_hull_meV_per_atom": 38, "magnetic_order": "antiferromagnetic"}, "notes_on_the_results": {"notes": ["They are fitted to E = −Σ J e·e over pairs of unit vectors, so a positive J favours parallel spins. There are 7 couplings, out to 5.9 Å, which take in those of longer bonds. Of the couplings, 1 is too small to tell from none, and taken as none. The fit misses the energies by 0.05 meV per spin, where those energies span 10 meV per spin.", "All of one atom's couplings add up to: Ni +9.46 meV. In such a sum each counts as positive where it favours this order. In the model, parallel spins lie 4.0 meV per spin above this order, with the structure held.", "In the model this order is stable against every small turn, so no spiral, canting or other order lies lower.", "In one direction its order has next to no stiffness, since its layers or chains are hardly coupled or since couplings cancel, and a lone layer or chain of such spins never quite orders. So the Monte Carlo's figure is only an estimate: the temperature at which the order spreads across the finite sample that was simulated, or across one of its layers. Whether and where the real crystal orders would depend on its anisotropy and on quantum fluctuations, which are left out."]}, "run_times": {"this_property": ["r²SCAN+U single point, 14 runs (16 atoms, spin-polarised): from 11 s (4×4×4 k-mesh) to 19 s (70 k-points) on 4 vCPUs (Intel Xeon), summing to 3.3 min.", "r²SCAN+U single point, 6 runs (32 atoms, 36 k-points, spin-polarised): 11 to 16 s each on 16 vCPUs (Intel Xeon), summing to 80 s.", "UppASD, classical Heisenberg Monte Carlo temperature scan with the model's ground state and spin waves (2 spins and 16 couplings per cell, supercells of some thousands of spins): 21 s on 16 vCPUs (AMD EPYC).", "Together these used 40 vCPU-minutes."]}}